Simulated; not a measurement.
{"formula": "Sc3Sb2O2", "space_group": "C2/m", "property": "orbital make-up of the electronic states", "method": {"name": "r²SCAN, with Löwdin's projections of the states", "program": "our DFT code", "known_error": "In our tests on 61 crystals, our DFT code and VASP agreed within 0.05 eV on a centre and 1 point on a share nine times in ten, but another choice of orbitals often changes a share by 10 to 60% of itself, and typically moves a centre by 0.1 eV, or by 0.3 for an early metal's d and 0.7 for a metal's p."}, "notes": ["Our DFT code projects the states on free atoms' orbitals, made orthogonal by Löwdin's method, and our own script averages over energy, so counts and shares are approximate.", "A shell's centre is the mean energy of the middle 80% of its filled states, over all its element's atoms, and its marks are the means around their 10% and 90% points. Its count includes its share of the bonds, so a formally empty shell has one too.", "What a shell has below the lowest energy that is counted, as in the 2s bands of N, O and F, is left out, so its count can be short.", "Energies are from the Fermi level, and states are counted down to −12 eV, or −17 for Sb 5s. A shell may have gaps between its marks, so its centre is a mean and needn't be a level. Weight in a distant band can pull a mark far out, and the centre too.", "Densities of states are of both spins, and are converged to about 5%, except beside narrow peaks and in dips. Those at the Fermi level are averaged over about 0.1 eV, so beside a steep edge they take in its tail.", "The rest of the states lies in shells that aren't named, such as most elements' outer s, or in no orbital, as between the atoms. Most metals' empty p shells aren't projected on, so their neighbours' counts and shares take in part of that weight.", "The d shell of Sc is wide enough to take in part of the neighbours' states, so its weight in the filled states and at the Fermi level can be too high.", "These states are calculated without spin–orbit coupling, which would split Sb 5p."], "structure": {"cell": {"a": 11.558, "b": 3.559, "c": 6.947, "beta": 107.51}, "sites": [["Sc", "2a", 0, 0, 0], ["Sc", "4i", 0.3046, 0, 0.2013], ["Sb", "4i", 0.3854, 0, 0.6583], ["O", "4i", 0.1614, 0, 0.9207]], "relaxed_in": "r²SCAN", "starting_structure": "a calculated one from the Alexandria database"}, "values": {"filled_shells": {"Sc 3d": {"electrons_per_atom": 1.5, "centre_eV": -3.6, "lower_mark_eV": -7.0, "upper_mark_eV": -0.7}, "Sb 5s": {"electrons_per_atom": 1.7, "centre_eV": -9.06, "lower_mark_eV": -10.1, "upper_mark_eV": -6.0}, "Sb 5p": {"electrons_per_atom": 3.8, "centre_eV": -2.16, "lower_mark_eV": -4.2, "upper_mark_eV": -0.7}, "O 2p": {"electrons_per_atom": 4.9, "centre_eV": -5.64, "lower_mark_eV": -6.5, "upper_mark_eV": -4.4}}, "states_at_the_fermi_level_per_eV_per_atom": 0.15, "mean_states_per_eV_per_atom_in_ranges_from_the_fermi_level": {"−1.5 to 0 eV": 0.43, "−0.3 to 0 eV": 0.16, "0 to 0.3 eV": 0.2, "0 to 1.5 eV": 0.31}, "shares_at_the_fermi_level_percent": {"Sb 5p": 48, "Sc 3d": 45, "O 2p": 2, "Sb 5s": 1, "the rest": 4}, "states_at_the_fermi_level_per_eV_per_atom_of_its_element": {"Sc 3d": 0.15, "Sb 5s": 0.007, "Sb 5p": 0.24, "O 2p": 0.01}}, "ground_state": {"method": "r²SCAN", "program": "our DFT code", "energy_above_hull_meV_per_atom": 98, "magnetic_order": "none"}, "notes_on_the_results": {"notes": ["Within 1.5 eV of the Fermi level the density of states, per eV and atom and averaged over about 0.1 eV, is highest (0.81) at −0.80 eV. It stays above half of that from −1.78 to −0.63 eV, which reaches beyond those 1.5 eV. Within 1.5 eV of the Fermi level it is lowest (0.022) at +0.80 eV."]}, "run_times": {"this_property": ["Our DFT code, r²SCAN single point with density of states (7 atoms, 726 k-points, 3,610-point k-mesh for the density of states): 24 s on 16 vCPUs (AMD EPYC)."]}}